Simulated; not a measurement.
{"formula": "SmFeO3", "space_group": "Pnma", "property": "each d shell's own U and V, and the gap and moments with them", "method": {"name": "linear response for U and V in r²SCAN, starting from the crystal as relaxed in r²SCAN+U (U = 2.5 eV on Fe)", "program": "dft", "settings": {"element": "Fe"}, "run_in": "r²SCAN+U+V", "as_run": ["The DFT code calculated U and V by linear response in r²SCAN, from small finite shifts of the levels, in the ground state's magnetic order and with no atom moved, and repeated that until they were self-consistent."], "by_quantity": ["band gap, spin moment of Fe: r²SCAN with its own U and V"], "in_general": "U, the repulsion within a d shell, and V, that with the ligands' p shells, come from their occupations' response to shifted levels, self-consistently in r²SCAN, on the ground state's structure and magnetic order. A U belongs to its functional and orbitals, here the 2+ ions'. Gaps missed measured ones by 0.4 eV on average in chlorides, bromides and chalcogenides, and 1 in oxides. MnF₂'s is over 3 eV too narrow. The DFT code calculates the states, their responses and each U and V. Our own scripts take means, gaps and orbitals' shares from its outputs, and the middle of any V that it gives only as a range.", "caveats": ["U and V are calculated, but the orbitals on which they act were chosen here partly for giving gaps nearer to some measured ones, perhaps including this crystal's.", "Our PAW files hold the 4f electrons of Sm in the core, as those of a trivalent ion, so its 4f moments and levels are left out unless a method treats that shell by name."]}, "notes": ["The DFT code calculated U and V by linear response in r²SCAN, from small finite shifts of the levels, in the ground state's magnetic order and with no atom moved, and repeated that until they were self-consistent."], "structure": {"cell": {"a": 5.626, "b": 7.716, "c": 5.384}, "sites": [["Sm", "4c", 0.061, 0.25, 0.5157], ["Fe", "4a", 0, 0, 0], ["O", "4c", 0.4697, 0.25, 0.4024], ["O", "8d", 0.2012, 0.5512, 0.3]], "relaxed_in": "r²SCAN+U (U = 2.5 eV on Fe)", "starting_structure": "a measured one from the Crystallography Open Database"}, "values": {"mean_U_by_linear_response_in_r²SCAN_in_eV": 5.49, "mean_V_to_the_ligands_by_linear_response_in_r²SCAN_in_eV": 0.88, "band_gap_by_r²SCAN+U+V_in_eV": 3.88, "band_gap_by_r²SCAN+U_with_its_own_U_and_no_V_in_eV": 3.71, "largest_moment_of_an_atom_by_r²SCAN+U+V_in_μB": 4.01}, "notes_on_the_results": {"notes": ["U: Fe 5.49 eV. V: Fe–O 0.88 eV at 2.01 to 2.03 Å.", "Raising the d levels of one Fe atom drives electrons out of its shell at 0.157 per eV with the potential held, and at 0.0877 once the other electrons have responded. U is roughly the difference of those two rates' reciprocals.", "Occupations of the natural d orbitals, out of 1: Fe, 5.69 electrons, majority 1.00 × 5 and minority 0.25 × 2, 0.07 × 3.", "Band gap: U and V give 3.88 eV, the same U alone gives 3.71 eV, and plain r²SCAN gives 1.69 eV.", "Moments within atomic spheres, with U and V, with the same U alone and with neither, in turn: Fe 4.01, 4.06 and 3.81 μB.", "Within 0.3 eV of the k-mesh's band edges, the valence band is 84% O p and 10% Fe d, and the conduction band 84% Fe d and 6% O p. Here d is counted on the 2+ ions' orbitals. So large a U sinks the filled d levels too far: the top came out mostly O p even in oxides whose real top is a 3d shell's, such as LiCoO₂, so this can't show whether the real top is d or p."]}, "run_times": {"this_calculation": ["r²SCAN+U+V self-consistent Hubbard parameters by finite-difference linear response in the cell and a supercell, with ground states and bands (160 atoms, 2 k-points, spin-polarised): 41 min on 60 vCPUs (AMD EPYC)."]}}